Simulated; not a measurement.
{"formula": "C12H6O2Br4", "space_group": "C2", "property": "refractive index and optical absorption", "method": {"name": "r²SCAN+rVV10 by independent particles, moved to HSE06's gap, without excitons, local fields, phonons or spin–orbit coupling", "program": "dft", "known_error": "In our tests on three crystals of molecules or rare-gas atoms the refractive index was 6 to 9% too high, partly because their relaxed cells are denser than the measured ones."}, "notes": ["Local fields, which are strong in a molecule or a molecular ion, would lower the index most along its bonds, and can halve the birefringence, though they hardly changed a carbonate's.", "The onsets rest on HSE06's gap, which is too narrow in such crystals, and leave out excitons, which lower a real edge and so take back much of that error, or reverse it. In our two tests, that gap lay 0.3 and 0.4 eV above the measured edge of absorption.", "Coordinates of k are in the reciprocal axes of the conventional cell.", "The remaining notes are on the crystal's structure and ground state.", "In a crystal of molecules, the gap in r²SCAN+rVV10 was typically 35 to 45% narrower than by G₀W₀ in our tests."], "structure": {"cell": {"a": 23.416, "b": 3.842, "c": 7.533, "beta": 108.19}, "sites": [["C", "4c", 0.0308, 0, 0.4939], ["C", "4c", 0.0425, 0.1214, 0.3338], ["C", "4c", 0.0783, 0.8731, 0.6422], ["C", "4c", 0.1006, 0.1179, 0.3243], ["C", "4c", 0.1357, 0.8643, 0.6278], ["C", "4c", 0.1486, 0.9863, 0.4698], ["H", "4c", 0.0064, 0.2254, 0.218], ["H", "4c", 0.0702, 0.7737, 0.7668], ["H", "4c", 0.2319, 0.8615, 0.5578], ["O", "4c", 0.204, 0.9816, 0.4519], ["Br", "4c", 0.1175, 0.298, 0.1124], ["Br", "4c", 0.1999, 0.6744, 0.8243]], "relaxed_in": "r²SCAN+rVV10", "starting_structure": "a measured one from the Crystallography Open Database"}, "values": {"refractive_index_at_long_wavelengths": 1.9, "electronic_permittivity": 3.62, "refractive_index_at_589_nm": 1.97, "refractive_index_at_589_nm_by_polarisation": {"along b": 1.71, "nearly perpendicular to the ab plane": 2.05, "at 6° from a": 2.12}, "birefringence_at_long_wavelengths": 0.358, "birefringence_at_589_nm": 0.417, "abbe_number": 18, "onset_of_direct_absorption_at_1_per_μm_eV": 4.1, "onset_above_band_gap_eV": 0.11, "onset_of_direct_absorption_at_10_per_μm_eV": 4.28, "direct_absorption_at_589_nm_per_μm": 0, "efficiency_of_an_ideal_solar_cell_0.5_μm_thick_by_direct_absorption_percent": 0.0}, "ground_state": {"method": "r²SCAN+rVV10", "program": "dft", "energy_above_hull_meV_per_atom": 241, "magnetic_order": "none"}, "notes_on_the_results": {"notes": ["Every transition is moved up by 0.73 eV, which makes the least direct gap 4.09 eV, as in HSE06. The band gap in HSE06 is 4.00 eV, and without phonons nothing is absorbed between the two.", "The transition across r²SCAN+rVV10's least direct gap, at the zone-boundary point k = (1, 0, 0), is weak: its Kane energy 2|p|²/m is 0.66 eV, as a mean over polarisations. The first transition at that point whose mean Kane energy is 1 eV or more lies 0.19 eV higher.", "Some polarisation reaches 1 per μm at 4.09 eV, and at 4.29 eV all of them do, a spread of 0.20 eV. The first polarisation lies nearly perpendicular to the ab plane and the last along b, 90° apart.", "Up to 11 eV, the mean ε₂, smoothed by 0.1 eV, has 5 peaks, of which the lowest in energy and the most prominent are 5.3 at 4.6 eV, 6.7 at 5.3 eV, 2.2 at 6.5 eV and 2.8 at 8.4 eV."]}, "run_times": {"this_property": ["HSE06 single point with band energies (24 atoms, 15 k-points, bands at 5 k-points): 21 s on 16 vCPUs (AMD EPYC).", "r²SCAN+rVV10 single point with independent-particle optics (24 atoms, 64 k-points, 117 bands, k·p interpolation between the k-points): 28 s on 16 vCPUs (AMD EPYC).", "r²SCAN+rVV10 single point with independent-particle optics (24 atoms, 64 k-points, 1 k-point for the optics, 38 empty bands): 35 s on 16 vCPUs (Intel Xeon).", "Together these used 22 vCPU-minutes."]}}